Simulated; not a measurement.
{"series": "decomposition of an adsorbed fragment, as the site changes (reaction: SiH₂* → SiH* + H*; crystal: Si₀.₅Ge₀.₅; face: (001)-2×1; cover of the other sites: none; strain: that of growth on Si)", "what_changes": "the site", "about": "These values are gathered from the members' own records, and the series may have further members that aren't given here. A pair of members is compared in the methods that have both. The methods disagree on it if two put it in opposite orders, each by more than any stated margin, and it's otherwise too close to tell if one is within that margin. Signs are counted likewise. A percentage is null where the mean size is within the margin. Agreement between methods doesn't show that they're right.", "quantities": [{"quantity": "the barrier from the lowest earlier minimum on the surface to the saddle, in eV", "methods_and_checks": ["Plane-wave PAW DFT on slabs in the DFT code, with no zero-point terms. A learned potential proposed the structures, r²SCAN+rVV10 converged them, and any other method is a single point on those. This sort of step missed our check against measurements. Against a barrier that we estimated from the measured lifetime of SiH₃ on Si(001) and an assumed prefactor, with zero-point terms added and the lowest of our mechanisms, r²SCAN+rVV10 was 0.34 eV too low (36% of its size). On the same structures the error was 0.34 eV (37%) in HSE06-D3(BJ), 0.53 eV (56%) in rev-vdW-DF2, 0.40 eV (43%) in RPBE. RPBE has no dispersion term, so can put a state that dispersion binds, as it does a large adsorbed molecule, far too high. The methods' agreement is therefore also counted without it."], "members": [{"member": "bridging neighbouring atoms of two dimers in one row (Si and Si)", "note": "Its own record lists a doubt.", "r²SCAN+rVV10": 1.15, "HSE06-D3(BJ)": 1.22, "rev-vdW-DF2": 1.12, "RPBE": 1.17}, {"member": "bridging the two atoms of one dimer (Si and Si)", "note": "Its own record lists a doubt.", "r²SCAN+rVV10": 1.05, "HSE06-D3(BJ)": 1.16, "rev-vdW-DF2": 0.98, "RPBE": 1.01}], "agreement": {"margin": 0.03, "all methods but RPBE": {"on_each_member's_sign": {"agree": 2, "disagree": 0}, "on_each_pair's_order": {"agree": 1, "disagree": 0}}, "all methods": {"on_each_member's_sign": {"agree": 2, "disagree": 0}, "on_each_pair's_order": {"agree": 1, "disagree": 0}}, "HSE06-D3(BJ) against r²SCAN+rVV10": {"on_each_member's_sign": {"agree": 2, "disagree": 0}, "on_each_pair's_order": {"agree": 1, "disagree": 0}, "mean_difference": 0.09, "mean_absolute_difference_as_percent_of_the_mean_size": 8.2, "mean_absolute_difference_in_changes_between_members_as_percent_of_their_mean_size": 40.0}, "rev-vdW-DF2 against r²SCAN+rVV10": {"on_each_member's_sign": {"agree": 2, "disagree": 0}, "on_each_pair's_order": {"agree": 1, "disagree": 0}, "mean_difference": -0.05, "mean_absolute_difference_as_percent_of_the_mean_size": 4.5, "mean_absolute_difference_in_changes_between_members_as_percent_of_their_mean_size": 40.0}, "RPBE against r²SCAN+rVV10": {"on_each_member's_sign": {"agree": 2, "disagree": 0}, "on_each_pair's_order": {"agree": 1, "disagree": 0}, "mean_difference": -0.01, "mean_absolute_difference_as_percent_of_the_mean_size": 2.7, "mean_absolute_difference_in_changes_between_members_as_percent_of_their_mean_size": 60.0}}}, {"quantity": "the largest rise on the whole way from the reactants to the products, any desorption included, in eV", "methods_and_checks": ["Plane-wave PAW DFT on slabs in the DFT code, with no zero-point terms. A learned potential proposed the structures, r²SCAN+rVV10 converged them, and any other method is a single point on those. This sort of step missed our check against measurements. Against a barrier that we estimated from the measured lifetime of SiH₃ on Si(001) and an assumed prefactor, with zero-point terms added and the lowest of our mechanisms, r²SCAN+rVV10 was 0.34 eV too low (36% of its size). On the same structures the error was 0.34 eV (37%) in HSE06-D3(BJ), 0.53 eV (56%) in rev-vdW-DF2, 0.40 eV (43%) in RPBE. RPBE has no dispersion term, so can put a state that dispersion binds, as it does a large adsorbed molecule, far too high. The methods' agreement is therefore also counted without it."], "members": [{"member": "bridging neighbouring atoms of two dimers in one row (Si and Si)", "note": "Its own record lists a doubt.", "r²SCAN+rVV10": 1.15, "HSE06-D3(BJ)": 1.22, "rev-vdW-DF2": 1.12, "RPBE": 1.17}, {"member": "bridging the two atoms of one dimer (Si and Si)", "note": "Its own record lists a doubt.", "r²SCAN+rVV10": 1.05, "HSE06-D3(BJ)": 1.16, "rev-vdW-DF2": 0.98, "RPBE": 1.01}], "agreement": {"margin": 0.03, "all methods but RPBE": {"on_each_member's_sign": {"agree": 2, "disagree": 0}, "on_each_pair's_order": {"agree": 1, "disagree": 0}}, "all methods": {"on_each_member's_sign": {"agree": 2, "disagree": 0}, "on_each_pair's_order": {"agree": 1, "disagree": 0}}, "HSE06-D3(BJ) against r²SCAN+rVV10": {"on_each_member's_sign": {"agree": 2, "disagree": 0}, "on_each_pair's_order": {"agree": 1, "disagree": 0}, "mean_difference": 0.09, "mean_absolute_difference_as_percent_of_the_mean_size": 8.2, "mean_absolute_difference_in_changes_between_members_as_percent_of_their_mean_size": 40.0}, "rev-vdW-DF2 against r²SCAN+rVV10": {"on_each_member's_sign": {"agree": 2, "disagree": 0}, "on_each_pair's_order": {"agree": 1, "disagree": 0}, "mean_difference": -0.05, "mean_absolute_difference_as_percent_of_the_mean_size": 4.5, "mean_absolute_difference_in_changes_between_members_as_percent_of_their_mean_size": 40.0}, "RPBE against r²SCAN+rVV10": {"on_each_member's_sign": {"agree": 2, "disagree": 0}, "on_each_pair's_order": {"agree": 1, "disagree": 0}, "mean_difference": -0.01, "mean_absolute_difference_as_percent_of_the_mean_size": 2.7, "mean_absolute_difference_in_changes_between_members_as_percent_of_their_mean_size": 60.0}}}, {"quantity": "the reaction energy, in eV", "methods_and_checks": ["Plane-wave PAW DFT on slabs in the DFT code, with no zero-point terms. A learned potential proposed the structures, r²SCAN+rVV10 converged them, and any other method is a single point on those. This sort of step missed our check against measurements. Against a barrier that we estimated from the measured lifetime of SiH₃ on Si(001) and an assumed prefactor, with zero-point terms added and the lowest of our mechanisms, r²SCAN+rVV10 was 0.34 eV too low (36% of its size). On the same structures the error was 0.34 eV (37%) in HSE06-D3(BJ), 0.53 eV (56%) in rev-vdW-DF2, 0.40 eV (43%) in RPBE. RPBE has no dispersion term, so can put a state that dispersion binds, as it does a large adsorbed molecule, far too high. The methods' agreement is therefore also counted without it."], "members": [{"member": "bridging neighbouring atoms of two dimers in one row (Si and Si)", "note": "Its own record lists a doubt.", "r²SCAN+rVV10": -0.11, "HSE06-D3(BJ)": -0.05, "rev-vdW-DF2": 0.04, "RPBE": 0.12}, {"member": "bridging the two atoms of one dimer (Si and Si)", "note": "Its own record lists a doubt.", "r²SCAN+rVV10": 0.08, "HSE06-D3(BJ)": 0.17, "rev-vdW-DF2": 0.16, "RPBE": 0.21}], "agreement": {"margin": 0.03, "all methods but RPBE": {"on_each_member's_sign": {"agree": 1, "disagree": 1}, "on_each_pair's_order": {"agree": 1, "disagree": 0}}, "all methods": {"on_each_member's_sign": {"agree": 1, "disagree": 1}, "on_each_pair's_order": {"agree": 1, "disagree": 0}}, "HSE06-D3(BJ) against r²SCAN+rVV10": {"on_each_member's_sign": {"agree": 2, "disagree": 0}, "on_each_pair's_order": {"agree": 1, "disagree": 0}, "mean_difference": 0.075, "mean_absolute_difference_as_percent_of_the_mean_size": 78.9, "mean_absolute_difference_in_changes_between_members_as_percent_of_their_mean_size": 15.8}, "rev-vdW-DF2 against r²SCAN+rVV10": {"on_each_member's_sign": {"agree": 1, "disagree": 1}, "on_each_pair's_order": {"agree": 1, "disagree": 0}, "mean_difference": 0.115, "mean_absolute_difference_as_percent_of_the_mean_size": 121.1, "mean_absolute_difference_in_changes_between_members_as_percent_of_their_mean_size": 36.8}, "RPBE against r²SCAN+rVV10": {"on_each_member's_sign": {"agree": 1, "disagree": 1}, "on_each_pair's_order": {"agree": 1, "disagree": 0}, "mean_difference": 0.18, "mean_absolute_difference_as_percent_of_the_mean_size": 189.5, "mean_absolute_difference_in_changes_between_members_as_percent_of_their_mean_size": 52.6}}}]}